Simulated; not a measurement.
{"formula": "Ni2MnV3(PO4)6", "space_group": "P1", "property": "magnetic ground state among collinear orders", "method": {"name": "r²SCAN+U (U = 2.4 eV on Ni, 1.7 eV on Mn and 1 eV on V)", "program": "dft", "known_error": "On oxides and halides with a U in our tests, it told rightly whether a magnet has a net moment or is an antiferromagnet in 158 of 184, missed measured ordered moments by 0.3 μB on average, and gave an order to 10 of 11 that really have none. Its competing phases and elements may have used any of our builds. Put on one zero, their energies agreed within 0.13 meV per atom in nine of ten, but about one magnetic run in fifty ended in another state."}, "notes": ["The moments are spins alone, and a site's is that within a sphere whose radius is about 0.4 of its atom's shortest bond.", "A label such as Ni2 counts that element's sites, in the structure's order.", "In our tests on oxides, the gap in r²SCAN with a U missed measured ones by 0.5 eV on average, and was about as often too wide as too narrow.", "With a U, an order of the d orbitals can distort a crystal far more than it really does."], "caution": "Some of these results are doubtful; see the notes after them.", "structure": {"cell": {"a": 8.284, "b": 8.35, "c": 8.459, "alpha": 60.62, "beta": 61.43, "gamma": 61.52}, "sites": [["Ni", "1a", 0, 0, 0], ["Ni", "1a", 0.4979, 0.5035, 0.4989], ["Mn", "1a", 0.1364, 0.1446, 0.1429], ["V", "1a", 0.3559, 0.3582, 0.3557], ["V", "1a", 0.6414, 0.6473, 0.6412], ["V", "1a", 0.8573, 0.8629, 0.8588], ["P", "1a", 0.0469, 0.752, 0.4568], ["P", "1a", 0.2499, 0.5423, 0.9567], ["P", "1a", 0.4545, 0.0435, 0.7456], ["P", "1a", 0.5402, 0.9598, 0.2478], ["P", "1a", 0.7508, 0.4573, 0.0416], ["P", "1a", 0.9503, 0.254, 0.5455], ["O", "1a", 0.0125, 0.81, 0.6148], ["O", "1a", 0.0555, 0.9156, 0.2582], ["O", "1a", 0.09, 0.7401, 0.9476], ["O", "1a", 0.1158, 0.3262, 0.4944], ["O", "1a", 0.1854, 0.3824, 0.9929], ["O", "1a", 0.2478, 0.5902, 0.4328], ["O", "1a", 0.2581, 0.0463, 0.8976], ["O", "1a", 0.3226, 0.4966, 0.1147], ["O", "1a", 0.3828, 0.9959, 0.181], ["O", "1a", 0.4095, 0.5639, 0.7578], ["O", "1a", 0.441, 0.244, 0.5824], ["O", "1a", 0.4924, 0.1189, 0.3203], ["O", "1a", 0.5105, 0.8839, 0.6681], ["O", "1a", 0.5562, 0.7598, 0.4121], ["O", "1a", 0.588, 0.4365, 0.2395], ["O", "1a", 0.6124, 0.0042, 0.8138], ["O", "1a", 0.6806, 0.5055, 0.8811], ["O", "1a", 0.7392, 0.9505, 0.0921], ["O", "1a", 0.751, 0.4179, 0.5672], ["O", "1a", 0.8148, 0.6148, 0.0094], ["O", "1a", 0.8871, 0.6805, 0.4973], ["O", "1a", 0.9103, 0.2582, 0.0527], ["O", "1a", 0.9441, 0.0953, 0.7441], ["O", "1a", 0.978, 0.1912, 0.395]], "relaxed_in": "r²SCAN+U (U = 2.4 eV on Ni, 1.7 eV on Mn and 1 eV on V)", "starting_structure": "a calculated one from the Materials Project"}, "values": {"magnetic_order": "ferromagnetic", "kind_of_order_is_decided_in_this_method": false, "net_moment_μB_per_formula_unit": 12.0, "magnetisation_T": 0.33, "site_moments_μB": {"Ni2": 1.76, "Ni1": 1.75, "Mn": 3.3, "V2": 0.86, "V3": 1.46, "V1": 0.83, "O24": 0.05, "O7": 0.05}, "list_of_orders": [{"order": "spins opposed in none of the Ni1–V3 pairs at 2.85 Å, none of the Mn–Ni1 pairs at 2.87 Å, all of the Mn–V1 pairs at 4.37 Å and all of the Ni1–V1 pairs at 4.90 Å", "energy_meV_per_magnetic_atom": -0.3}, {"order": "spins opposed in none of the Ni1–V3 pairs at 2.85 Å, none of the Mn–Ni1 pairs at 2.87 Å, all of the Mn–V1 pairs at 4.37 Å and none of the Ni1–V1 pairs at 4.90 Å", "energy_meV_per_magnetic_atom": 0.0}, {"order": "spins opposed in all of the Ni1–V3 pairs at 2.85 Å, all of the Mn–Ni1 pairs at 2.87 Å, none of the Mn–V1 pairs at 4.37 Å and all of the Ni1–V1 pairs at 4.90 Å", "energy_meV_per_magnetic_atom": 0.0}, {"order": "parallel spins", "energy_meV_per_magnetic_atom": 0}, {"order": "Mn opposed to Ni and V (spins opposed in none of the Ni1–V3 pairs at 2.85 Å, all of the Mn–Ni1 pairs at 2.87 Å, all of the Mn–V1 pairs at 4.37 Å and none of the Ni1–V1 pairs at 4.90 Å)", "energy_meV_per_magnetic_atom": 0.7}, {"order": "Mn and V opposed to Ni (spins opposed in all of the Ni1–V3 pairs at 2.85 Å, all of the Mn–Ni1 pairs at 2.87 Å, none of the Mn–V1 pairs at 4.37 Å and all of the Ni1–V1 pairs at 4.90 Å)", "energy_meV_per_magnetic_atom": 1.5}, {"order": "Ni and Mn opposed to V (spins opposed in all of the Ni1–V3 pairs at 2.85 Å, none of the Mn–Ni1 pairs at 2.87 Å, all of the Mn–V1 pairs at 4.37 Å and all of the Ni1–V1 pairs at 4.90 Å)", "energy_meV_per_magnetic_atom": 2.4}]}, "ground_state": {"method": "r²SCAN+U", "program": "dft", "energy_above_hull_meV_per_atom": 35}, "notes_on_the_results": {"notes": ["By their coarse meshes of k-points, the list's energies can be several meV off.", "The crystal's relaxation began in space group R3 with 36 atoms in the primitive cell, and didn't keep that symmetry.", "The magnetic order is undecided, since the lowest states are too close to rank with confidence. One of them has a net moment of 8.0 μB per formula unit, and the values are for another.", "This is the lowest state found from 73 collinear starts. The list's distances and energies, per Ni or Mn or V atom, are from rougher runs with fewer k-points, on the structure relaxed from parallel spins. The differences below zero are too small for those runs to tell, and the lowest had no final run. In the rougher runs, an opposed order at +3.6 meV per Ni or Mn or V atom has a gap in r²SCAN+U that is 0.14 eV wider than parallel spins'. The list leaves out further states, from 0.0 up.", "The electrons with a U may settle in several states, and this is the lowest that a search found in this cell. The orbitals with a U have less symmetry than the starting structure, and the atoms were free to follow. A run that starts from free atoms' orbitals, with high parallel spins, ends instead in a metal. That lies 2 meV per atom above the lowest state that a search of the orbitals finds, with both on a starting guess that a learned potential had relaxed and DFT hadn't."]}}